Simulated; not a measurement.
{"film": "amorphous In–Ga–Zn oxide (In:Ga:Zn = 2:1:2)", "defect": "an added O₂ molecule", "method": "Plane-wave PAW DFT in our DFT code, at the one k-point (¼, ¼, ¼) and at the film's own fixed lattice. r²SCAN found the structures, with the middle of a smooth cutoff at 330 eV in the searches and then at 540 eV. HSE06, DD-PBE0 and HISS are single points at those structures, at 510 eV. DD-PBE0 has 1/ε∞ = 0.265 of exact exchange, by the film's calculated ε∞, and HISS is a double range-separated hybrid. An even number of electrons was relaxed without spin, and then tested for a lower magnetic state in r²SCAN, but not in the hybrids. \"HSE06, relaxed\" is no single point, but has each structure converged again in HSE06. At each charge DFT relaxed starting structures about the site. Where a first round of those gave a form of the wanted sort, with an even number of electrons, a learned potential proposed more. The lowest form of that sort was taken, which needn't be the lowest in the cell. Where hops were searched, it then settled, step by step, into any lower minimum that it reaches with its charge kept, either over less than 0.2 eV or, if that minimum is no hop away, by a way no higher than its lowest hop. The film wasn't annealed about it. The two added O stay bonded: as a molecule at 0, a superoxide at −1 and a peroxide at −2. Unlike other even forms, the molecule was relaxed with spin, as a triplet, and has to keep at least 1.4 of its spin of 2 on its own atoms. Two separate added O may lie lower, and so may the charge −4, as two oxide ions. The first starts lay within about 3.5 Å of the chosen O, and were followed wherever they relaxed to. No dispersion correction was added, which would lower a molecule's energy in the film. Its turning and rattling are treated as harmonic vibrations, which is crude in a wide void. A formation energy has the Fermi level at the same method's conduction edge, counts O from ½O₂ at rest, and has Kumagai and Oba's correction for a charge's images. A level (q/q′) is the Fermi level at which those charges' lowest forms tie. Unless they say otherwise, levels are counted from the same method's conduction edge in the perfect cell, with its atoms at rest, so a positive one is in the band. The valence edge is that cell's highest filled level, and a level under it means that the holes would rather be in the band. Two charges' forms may lie at different places, and what is calculated from both then includes the energy of that move. A site that has no such form, as one that traps nothing, has no value. Two sites that lead to one form count once. Each quantity is over the sites that have it in all the methods shown, if there are at least four, and a method that lacks over a fifth of its sites isn't shown. Any groups are by the metals about the defect's anion, or for a level or a filling about the O that was taken out.", "film's_making": "The film is modelled by 7 cubic, periodic and stoichiometric cells of 161 atoms, with no surface and no hydrogen of their own. A learned potential cooled each from a melt, at 10 K/ps from 1,900 to 700 K, at no pressure. 1 more of this film's cells was dropped for beginning to crystallise. r²SCAN relaxed the cells to zero pressure, though a cube keeps a shear stress of about 1 GPa, and aged them: it put a vacancy (neutral, and +2) or a proton at each O, or a hydride beside each metal atom, relaxed, undid that and relaxed again, and kept any form that was over 0.04 eV lower with no O–O or metal–metal bond. A wider search can still find lower ones. A sputtered or ALD film isn't made so, and its structure may differ.", "known_errors": {"levels": "At 30 sites of ten such defects in three compositions, r²SCAN's search was repeated with up to twice the starts and other random shakes. Of their 55 forms, 51 kept their energy within 0.05 eV. The other four differed by 0.3 to 0.5 eV (20 to 35% of r²SCAN's mean gap), two each way, so a search can miss a lower form. In cells four times as large, relaxed again in r²SCAN at the lower cutoff and with no new search, 55 formation energies moved by 0.13 eV, and 39 levels by 0.12 (root mean squares; both about 9% of that gap). Those of charged added O, of two holes and of two trapped electrons moved by up to 0.5. At the same structures, 16 r²SCAN levels differed in VASP by 0.04 eV, and 47 formation energies by 0.08 (root mean squares; 3 and 6% of that gap). From each method's conduction edge, 27 two-electron levels of added O, and of N, F or Cl in an O's place, lay on average 0.60 eV higher in r²SCAN than in the RPA with G₀W₀'s edge, and 0.42 higher in HSE06 (20 and 14% of G₀W₀'s gap). DD-PBE0's and HISS's differed from the RPA's by 2 and 4% of it (root mean squares)."}, "lab_check": {"levels": "No energy or level of this defect in an amorphous film was compared with a measurement, so those and their trends with composition are unchecked. We found no sound measured energy of a peroxide of In, Ga or Zn. In crystals, the enthalpies of making Li₂O₂, SrO₂ and BaO₂ from their metals' oxides and O₂ were compared with measured ones, at 298 K and with r²SCAN's harmonic modes. HSE06's were too high by 0.29 eV for each added O (a root mean square; 49% of their size), which misses our bar of 0.2 eV, DD-PBE0's by 49%, HISS's by 41% and r²SCAN's by 27%. HSE06's changes between metals were off by 17% of the measured changes, within our bar of 50%. HSE06's gap of amorphous InGaZnO₄ is 21% under measured ones, and DD-PBE0's and HISS's are 8 to 9% over."}, "density_g/cm³": 6.03, "sites": "7 in 7 cells, each an O that was chosen beside its cell's widest void", "of_which_are_in_a_lower_form_of_their_cell,_to_which_the_defect_led,_and_needn't_be_typical": 1, "of_which_had_their_hops_searched,_and_so_could_settle_lower": 7, "mean_gap_eV": {"r²SCAN": 1.19, "HSE06": 2.3, "DD-PBE0": 3.14, "HISS": 3.21, "HSE06, relaxed": 2.35}, "sites_with_a_form_from_r²SCAN's_search,_by_charge": {"0": 7, "−1": 7, "−2": 7}, "sites_with_both_even_charges,_by_the_stablest_at_the_conduction_edge": {"r²SCAN": {"−2": 4, "−1": 3}, "HSE06": {"−2": 6, "−1": 1}, "DD-PBE0": {"−2": 7}, "HISS": {"−2": 7}, "HSE06, relaxed": {"−2": 5, "−1": 1}}, "the level (0/−2) from the conduction edge, in eV": {"sites": 6, "mean": {"r²SCAN": -0.25, "HSE06": -0.45, "DD-PBE0": -0.82, "HISS": -0.89, "HSE06, relaxed": -0.48}, "standard_deviation": {"r²SCAN": 0.21, "HSE06": 0.25, "DD-PBE0": 0.25, "HISS": 0.3, "HSE06, relaxed": 0.25}, "least": {"r²SCAN": -0.44, "HSE06": -0.7, "DD-PBE0": -1.08, "HISS": -1.26, "HSE06, relaxed": -0.75}, "most": {"r²SCAN": 0.05, "HSE06": -0.04, "DD-PBE0": -0.4, "HISS": -0.39, "HSE06, relaxed": -0.07}}, "the level (0/−1) from the conduction edge, in eV": {"sites": 6, "mean": {"r²SCAN": -0.32, "HSE06": -0.52, "DD-PBE0": -0.88, "HISS": -0.94, "HSE06, relaxed": -0.54}, "standard_deviation": {"r²SCAN": 0.2, "HSE06": 0.21, "DD-PBE0": 0.21, "HISS": 0.22, "HSE06, relaxed": 0.2}, "least": {"r²SCAN": -0.57, "HSE06": -0.81, "DD-PBE0": -1.18, "HISS": -1.29, "HSE06, relaxed": -0.79}, "most": {"r²SCAN": -0.12, "HSE06": -0.26, "DD-PBE0": -0.63, "HISS": -0.66, "HSE06, relaxed": -0.29}}, "the level (−1/−2) from the conduction edge, in eV": {"sites": 7, "mean": {"r²SCAN": -0.14, "HSE06": -0.36, "DD-PBE0": -0.72, "HISS": -0.82, "HSE06, relaxed": -0.38}, "standard_deviation": {"r²SCAN": 0.34, "HSE06": 0.38, "DD-PBE0": 0.38, "HISS": 0.46, "HSE06, relaxed": 0.39}, "least": {"r²SCAN": -0.76, "HSE06": -1.03, "DD-PBE0": -1.4, "HISS": -1.64, "HSE06, relaxed": -1.07}, "most": {"r²SCAN": 0.29, "HSE06": 0.18, "DD-PBE0": -0.16, "HISS": -0.11, "HSE06, relaxed": 0.15}}, "the correlation energy U, which is the second electron's level less the first's, in eV": {"sites": 6, "mean": {"r²SCAN": 0.15, "HSE06": 0.13, "DD-PBE0": 0.13, "HISS": 0.1, "HSE06, relaxed": 0.12}, "standard_deviation": {"r²SCAN": 0.42, "HSE06": 0.41, "DD-PBE0": 0.42, "HISS": 0.48, "HSE06, relaxed": 0.4}, "least": {"r²SCAN": -0.64, "HSE06": -0.64, "DD-PBE0": -0.65, "HISS": -0.77, "HSE06, relaxed": -0.64}, "most": {"r²SCAN": 0.51, "HSE06": 0.51, "DD-PBE0": 0.5, "HISS": 0.55, "HSE06, relaxed": 0.46}}, "the formation energy at charge 0, in eV": {"sites": 6, "mean": {"r²SCAN": 0.67, "HSE06": 1.16, "DD-PBE0": 1.14, "HISS": 1.08, "HSE06, relaxed": 1.13}, "standard_deviation": {"r²SCAN": 0.35, "HSE06": 0.41, "DD-PBE0": 0.4, "HISS": 0.39, "HSE06, relaxed": 0.41}, "least": {"r²SCAN": 0.01, "HSE06": 0.39, "DD-PBE0": 0.39, "HISS": 0.37, "HSE06, relaxed": 0.38}, "most": {"r²SCAN": 0.9, "HSE06": 1.42, "DD-PBE0": 1.4, "HISS": 1.34, "HSE06, relaxed": 1.4}}, "the formation energy at charge −1, in eV": {"sites": 7, "mean": {"r²SCAN": 0.31, "HSE06": 0.6, "DD-PBE0": 0.22, "HISS": 0.11, "HSE06, relaxed": 0.54}, "standard_deviation": {"r²SCAN": 0.36, "HSE06": 0.36, "DD-PBE0": 0.36, "HISS": 0.37, "HSE06, relaxed": 0.37}, "least": {"r²SCAN": -0.17, "HSE06": 0.13, "DD-PBE0": -0.24, "HISS": -0.38, "HSE06, relaxed": 0.09}, "most": {"r²SCAN": 0.71, "HSE06": 1.02, "DD-PBE0": 0.64, "HISS": 0.55, "HSE06, relaxed": 0.97}}, "the formation energy at charge −2, in eV": {"sites": 7, "mean": {"r²SCAN": 0.17, "HSE06": 0.24, "DD-PBE0": -0.5, "HISS": -0.71, "HSE06, relaxed": 0.16}, "standard_deviation": {"r²SCAN": 0.31, "HSE06": 0.33, "DD-PBE0": 0.33, "HISS": 0.42, "HSE06, relaxed": 0.34}, "least": {"r²SCAN": -0.13, "HSE06": -0.12, "DD-PBE0": -0.88, "HISS": -1.29, "HSE06, relaxed": -0.2}, "most": {"r²SCAN": 0.8, "HSE06": 0.84, "DD-PBE0": 0.09, "HISS": -0.11, "HSE06, relaxed": 0.77}}}